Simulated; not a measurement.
{"formula": "Ba4Bi3FeO12", "space_group": "Im-3m", "property": "Bader charges", "method": {"name": "r²SCAN+U (U = 2.5 eV on Fe), with Bader's analysis of the density", "program": "our DFT code", "known_error": "In our tests on over 100 crystals, our DFT code's and VASP's mean charges of an element differed by 0.01 e in the median, and by about 0.3 e at most, in perchlorates, where our DFT code's match a calculation with all the electrons."}, "notes": ["A Bader charge is not an oxidation state: in a salt it's usually smaller, and in an alloy it also counts how the atoms share the space.", "Our own script averages the atoms' charges, and gives any maximum of the density on a bond between two like atoms of a non-metal or metalloid to those atoms.", "Electrons between the atoms, as in an electride, count as an atom's unless the density has a maximum there.", "The values leave out spin–orbit coupling.", "The remaining notes are on the crystal's structure and ground state.", "r²SCAN+U can choose the wrong magnetic order, or give one to a crystal that really has none."], "caution": "The crystal's structure or ground state is in some doubt; see the notes after the results.", "structure": {"cell": {"a": 8.511}, "sites": [["Ba", "8c", 0.25, 0.25, 0.25], ["Bi", "6b", 0, 0.5, 0.5], ["Fe", "2a", 0, 0, 0], ["O", "12d", 0.25, 0, 0.5], ["O", "12e", 0.2424, 0, 0]], "relaxed_in": "r²SCAN+U (U = 2.5 eV on Fe)", "starting_structure": "a calculated one from the Alexandria database"}, "values": {"mean_charges_e": {"Ba": 1.6, "Bi": 2.34, "Fe": 1.91, "O": -1.28}, "mean_basin_volumes_Å3": {"Ba": 23.2, "Bi": 13.2, "Fe": 8.0, "O": 14.0}}, "ground_state": {"method": "r²SCAN+U", "program": "our DFT code", "energy_above_hull_meV_per_atom": 31, "magnetic_order": "ferromagnetic"}, "notes_on_the_results": {"notes": ["The remaining notes are on the crystal's structure and ground state.", "The crystal comes out as a metal with its U, which suits insulators: a U favours moments, and an order of charges or orbitals that would open a gap can be missed.", "Spin–orbit coupling takes the ground state's density of states at the Fermi level from 0.11 to 0.06 per eV per atom."]}, "run_times": {"this_property": ["Our DFT code, r²SCAN+U single point with Bader charges (20 atoms, 256 k-points, spin-polarised): 25 s on 16 vCPUs (AMD EPYC)."]}}